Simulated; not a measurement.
{"formula": "BaLaSi4N7", "space_group": "P6_3mc", "property": "relaxed structure and formation energy", "method": {"name": "r²SCAN", "program": "dft", "known_error": "On compounds other than oxides and halides in our tests, it missed measured formation enthalpies by 0.06 eV per atom and volumes by 1.6% on average. Its competing phases and elements may have used any of our builds. Put on one zero, their energies agreed within 0.13 meV per atom in nine of ten, but about one magnetic run in fifty ended in another state."}, "notes": ["A learned potential took the relaxation's first steps, and DFT finished it. No distortion of lower symmetry was looked for, except any that an order of spins or orbitals brings, so the crystal may be unstable against one.", "The hull is built from a list of measured and predicted phases of these elements, in the same method. Most of those were relaxed by a learned potential and then loosely by DFT, which in a few left the potential's cell as it was.", "A label such as Si1 counts that element's sites, in the structure's order.", "The formation energy is relative to bcc Ba, double hcp La, diamond Si and N₂ molecules.", "Our list of phases has no other structure of this formula, so none was compared.", "The gap in r²SCAN is typically 20 to 30% too narrow, by our tests."], "values": {"formation_energy_eV_per_atom": -1.365, "energy_above_hull_meV_per_atom": 88, "cohesive_energy_eV_per_atom": 5.84, "band_gap_eV": 2.96, "gap_is_direct": false, "least_direct_gap_eV": 3.12, "density_g_per_cm3": 4.84, "volume_Å3_per_atom": 12.85, "magnetic_order": "none", "dimensions_of_bonding": 3, "is_polar": true, "nearest_neighbours_Å": {"Si–N": 1.7, "La–N": 2.44, "Ba–N": 3.03}, "neighbours": {"Ba": "12 N (3 at 3.03, 6 at 3.10 and 3 at 3.18 Å) [BaN₁₂ anticuboctahedron]", "La": "6 N (3 at 2.44 and 3 at 2.45 Å) [LaN₆ octahedron]", "Si1": "4 N (3 at 1.70 and 1 at 1.91 Å) [SiN₄ tetrahedron, uneven bonds]", "Si2": "4 N (1 at 1.70, 2 at 1.72 and 1 at 2.05 Å) [SiN₄ tetrahedron, uneven bonds, angles 104 to 111°]", "N1": "4 Si (1 at 1.91 and 3 at 2.05 Å)", "N2 and N3": "2 Si at 1.70 to 1.72 Å (117 to 121° apart), 1 La at 2.44 to 2.45 Å and 2 Ba at 3.03 to 3.18 Å"}, "shortest_distances_of_other_pairs_Å": {"Si–Si": 2.94, "La–Si": 3.55, "Ba–Si": 3.59, "Ba–La": 3.75}, "lowest_mixture_of_other_formulas": [{"formula": "La3Si6N11", "space_group": "P4bm", "share_of_atoms": 0.513, "formation_energy_eV_per_atom": -1.529, "structure_is_from": "the Materials Project"}, {"formula": "Ba2Si5N8", "space_group": "Pmn2_1", "share_of_atoms": 0.385, "formation_energy_eV_per_atom": -1.373, "structure_is_from": "the Materials Project"}, {"formula": "BaSiN2", "space_group": "Cmce", "share_of_atoms": 0.103, "formation_energy_eV_per_atom": -1.372, "structure_is_from": "the Materials Project"}], "energy_above_that_mixture_meV_per_atom": 88}, "structure": {"cell": {"a": 6.185, "c": 10.087}, "sites": [["Ba", "2b", "1/3", "2/3", 0], ["La", "2b", "1/3", "2/3", 0.3717], ["Si", "2a", 0, 0, 0.4534], ["Si", "6c", 0.1749, 0.8251, 0.681], ["N", "2a", 0, 0, 0.2638], ["N", "6c", 0.148, 0.852, 0.5144], ["N", "6c", 0.4835, 0.5165, 0.7283]], "relaxed_in": "r²SCAN", "before_relaxation": {"source": "a guess, made by putting other elements into another crystal's structure, and relaxing or resizing it with learned potentials", "space_group": "P6_3mc", "cell": {"a": 6.184, "c": 10.065}, "sites": [["Ba", "2b", "1/3", "2/3", 0], ["La", "2b", "1/3", "2/3", 0.3712], ["Si", "2a", 0, 0, 0.4518], ["Si", "6c", 0.1751, 0.8249, 0.68], ["N", "2a", 0, 0, 0.2627], ["N", "6c", 0.1475, 0.8525, 0.5133], ["N", "6c", 0.4836, 0.5164, 0.7276]]}}, "notes_on_the_results": {"notes": ["Through its 12 N, Ba shares faces with 4 La, edges with 12 Si, and corners with 12 Ba. Through its 6 N, La shares faces with 4 Ba, and corners with 12 Si. Through its 4 N, each Si shares edges with 3 Ba, and corners with 3 La and 6 Si (Si–N–Si 105 to 121°).", "The relaxed crystal is itself among the listed phases, one built by analogy with a form of BaYSi₄N₇.", "No moments survive from a start with parallel spins.", "The band gap is indirect, from M to Γ. The least direct gap lies at Γ."]}, "run_times": {"relaxation_and_ground_state": ["The learned potential PET-MAD, first guess at the structure, which DFT may not use (26 atoms): 19 s on 4 vCPUs (AMD EPYC).", "r²SCAN single point, 2 runs (26 atoms): 23 s (48 k-points, spin-polarised) and 25 s (144 k-points) on 4 vCPUs (AMD EPYC).", "r²SCAN relaxation (26 atoms, 48 k-points, 6 steps): 11 s on 16 vCPUs (AMD EPYC).", "r²SCAN single point with band energies (26 atoms, 48 k-points, bands at 39 k-points): 14 s on 16 vCPUs (AMD EPYC).", "r²SCAN single point with band energies (26 atoms, 48 k-points, bands at 18 k-points): 25 s on 4 vCPUs (AMD EPYC).", "Together these used 13 vCPU-minutes."]}}